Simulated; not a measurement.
{"formula": "ScPd2Pb", "space_group": "Fm-3m", "property": "Bader charges", "method": {"name": "r²SCAN, with Bader's analysis of the density", "program": "our DFT code", "known_error": "In our tests on over 100 crystals, our DFT code's and VASP's mean charges of an element differed by 0.01 e in the median, and by about 0.3 e at most, in perchlorates, where our DFT code's match a calculation with all the electrons."}, "notes": ["A Bader charge is not an oxidation state: in a salt it's usually smaller, and in an alloy it also counts how the atoms share the space.", "Our own script averages the atoms' charges, and gives any maximum of the density on a bond between two like atoms of a non-metal or metalloid to those atoms.", "Electrons between the atoms, as in an electride, count as an atom's unless the density has a maximum there.", "The values leave out spin–orbit coupling."], "values": {"mean_charges_e": {"Sc": 1.62, "Pd": -0.82, "Pb": 0.01}, "mean_basin_volumes_Å3": {"Sc": 10.9, "Pd": 20.3, "Pb": 21.5}}, "structure": {"cell": {"a": 6.638}, "sites": [["Sc", "4a", 0, 0, 0], ["Pd", "8c", 0.25, 0.25, 0.25], ["Pb", "4b", 0.5, 0.5, 0.5]], "relaxed_in": "r²SCAN", "starting_structure": "a calculated one from the Materials Cloud three-dimensional crystals database, as copied in the data set Massive Atomic Diversity"}, "ground_state": {"method": "r²SCAN", "program": "our DFT code", "energy_above_hull_meV_per_atom": 9, "magnetic_order": "none"}, "run_times": {"this_property": ["Our DFT code, r²SCAN single point with Bader charges (4 atoms, 14×14×14 k-mesh): 8 s on 4 vCPUs (AMD EPYC)."]}}